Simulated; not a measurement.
{"formula": "Ta2VW", "space_group": "Fm-3m", "property": "orbital make-up of the electronic states", "method": {"name": "r²SCAN, with Löwdin's projections of the states", "program": "our DFT code", "known_error": "In our tests on 61 crystals, our DFT code and VASP agreed within 0.05 eV on a centre and 1 point on a share nine times in ten, but another choice of orbitals often changes a share by 10 to 60% of itself, and typically moves a centre by 0.1 eV, or by 0.3 for an early metal's d and 0.7 for a metal's p."}, "notes": ["Our DFT code projects the states on free atoms' orbitals, made orthogonal by Löwdin's method, and our own script averages over energy, so counts and shares are approximate.", "A shell's centre is the mean energy of the middle 80% of its filled states, over all its element's atoms, and its marks are the means around their 10% and 90% points. Its count includes its share of the bonds, so a formally empty shell has one too.", "Energies are from the Fermi level, and states are counted down to −17 eV. A shell may have gaps between its marks, so its centre is a mean and needn't be a level. Weight in a distant band can pull a mark far out, and the centre too.", "Densities of states are of both spins, and are converged to about 5%, except beside narrow peaks and in dips. Those at the Fermi level are averaged over about 0.1 eV, so beside a steep edge they take in its tail.", "The rest of the states lies in shells that aren't named, such as most elements' outer s, or in no orbital, as between the atoms. Most metals' empty p shells aren't projected on, so their neighbours' counts and shares take in part of that weight.", "These states are calculated without spin–orbit coupling, which would split Ta 5d and W 5d.", "The remaining notes are on the crystal's structure and ground state.", "r²SCAN can give a metal moments that are too large, or that the real one lacks, and can choose the wrong order."], "caution": "The crystal's structure or ground state is in some doubt; see the notes after the results.", "values": {"filled_shells": {"Ta 5d": {"electrons_per_atom": 4.0, "centre_eV": -2.17, "lower_mark_eV": -4.1, "upper_mark_eV": -0.6}, "V 3d": {"electrons_per_atom": 3.8, "centre_eV": -1.61, "lower_mark_eV": -3.6, "upper_mark_eV": -0.5}, "W 5d": {"electrons_per_atom": 5.1, "centre_eV": -2.09, "lower_mark_eV": -3.9, "upper_mark_eV": -0.7}}, "states_at_the_fermi_level_per_eV_per_atom": 0.72, "mean_states_per_eV_per_atom_in_ranges_from_the_fermi_level": {"−1.5 to 0 eV": 1.2, "−0.3 to 0 eV": 0.68, "0 to 0.3 eV": 0.82, "0 to 1.5 eV": 0.58}, "shares_at_the_fermi_level_percent": {"Ta 5d": 38, "V 3d": 29, "W 5d": 14, "the rest": 19}, "states_at_the_fermi_level_per_eV_per_atom_of_its_element": {"Ta 5d": 0.55, "V 3d": 0.83, "W 5d": 0.4}}, "structure": {"cell": {"a": 6.429}, "sites": [["Ta", "8c", 0.25, 0.25, 0.25], ["V", "4a", 0, 0, 0], ["W", "4b", 0.5, 0.5, 0.5]], "relaxed_in": "r²SCAN", "starting_structure": "a calculated one from the Alexandria database"}, "ground_state": {"method": "r²SCAN", "program": "our DFT code", "energy_above_hull_meV_per_atom": 52, "magnetic_order": "antiferromagnetic"}, "notes_on_the_results": {"notes": ["Within 1.5 eV of the Fermi level the density of states, per eV and atom and averaged over about 0.1 eV, is highest (1.73) at −1.00 eV. It stays above half of that from −2.23 to −0.33 eV, which reaches beyond those 1.5 eV. Within 1.5 eV of the Fermi level it is lowest (0.34) at +1.30 eV.", "The remaining notes are on the crystal's structure and ground state.", "In its magnetic order, a distortion strains the crystal by up to 0.5%, which is averaged out in the structure that is given."]}, "run_times": {"this_property": ["Our DFT code, r²SCAN single point with density of states (8 atoms, 9×9×9 k-mesh, 17×17×17 k-mesh for the density of states, spin-polarised): 35 s on 16 vCPUs (AMD EPYC)."]}}